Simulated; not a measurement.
{"formula": "BaCu2As2", "space_group": "I4/mmm", "property": "shifts of the vibrations at Γ with pressure", "method": {"name": "harmonic modes at Γ, from force constants by perturbation theory in r²SCAN, in cells with 2% less and more volume, with the shape and atoms relaxed", "program": "The DFT code, with our own scripts for the modes and their slopes", "known_error": "In our only test on a metal, Sb, the slope was nearly twice the measured one, while in 14 insulators without moments, half of 62 measured slopes, all under 10 cm⁻¹ per GPa, were met within 0.4."}, "notes": ["A Grüneisen parameter is −d ln ν/d ln V, and a slope is that times the frequency over the bulk modulus, both at zero pressure and 0 K.", "A line whose frequency is imaginary or zero is given no shift.", "In our tests, two codes' Grüneisen parameters differed by up to 0.15 for lines above 170 cm⁻¹, and mostly by up to 0.4 for those from 90 to 150, and none under 90 was compared. For a line near 90 cm⁻¹ that pressure softens fast, they were −5.9 and −4.4.", "A negative frequency is an imaginary one.", "The k-points can move a metal's low modes far: in our tests a denser mesh raised one by half in one metal, and made a large imaginary one real in another."], "caution": "Some of these results are doubtful; see the notes after them.", "values": {"highest_mode_slope_cm-1_per_GPa": null, "highest_mode_gruneisen_parameter": null, "least_gruneisen_parameter_of_modes_from_50_cm-1": null, "modes": [{"frequency_cm-1": -37, "symmetry": "Eg", "allowed_in": "Raman", "gruneisen_parameter": null, "slope_cm-1_per_GPa": null, "kinetic_energy_and_motion": "Cu 51%, As 49%"}, {"frequency_cm-1": 96, "symmetry": "Eu", "allowed_in": "infrared", "gruneisen_parameter": null, "slope_cm-1_per_GPa": null, "kinetic_energy_and_motion": "Ba 65%, Cu 26%"}, {"frequency_cm-1": 102, "symmetry": "A2u", "allowed_in": "infrared", "gruneisen_parameter": null, "slope_cm-1_per_GPa": null, "kinetic_energy_and_motion": "Ba 66%, As 25%"}, {"frequency_cm-1": 129, "symmetry": "B1g", "allowed_in": "Raman", "gruneisen_parameter": null, "slope_cm-1_per_GPa": null, "kinetic_energy_and_motion": "Cu 100%"}, {"frequency_cm-1": 172, "symmetry": "A1g", "allowed_in": "Raman", "gruneisen_parameter": null, "slope_cm-1_per_GPa": null, "kinetic_energy_and_motion": "As 100%"}, {"frequency_cm-1": 182, "symmetry": "A2u", "allowed_in": "infrared", "gruneisen_parameter": null, "slope_cm-1_per_GPa": null, "kinetic_energy_and_motion": "Cu 60%, As 39%; stretches Cu–As"}, {"frequency_cm-1": 185, "symmetry": "Eu", "allowed_in": "infrared", "gruneisen_parameter": null, "slope_cm-1_per_GPa": null, "kinetic_energy_and_motion": "As 55%, Cu 43%; stretches Cu–As"}, {"frequency_cm-1": 189, "symmetry": "Eg", "allowed_in": "Raman", "gruneisen_parameter": null, "slope_cm-1_per_GPa": null, "kinetic_energy_and_motion": "As 51%, Cu 49%; stretches Cu–As"}], "bulk_modulus_GPa": 60, "percent_change_of_axes_for_1_percent_of_volume": {"a": 0.12, "c": 0.75}}, "structure": {"cell": {"a": 4.187, "c": 11.873}, "sites": [["Ba", "2a", 0, 0, 0], ["Cu", "4d", 0, 0.5, 0.25], ["As", "4e", 0, 0, 0.3571]], "relaxed_in": "r²SCAN", "starting_structure": "a calculated one from the Materials Project"}, "ground_state": {"method": "r²SCAN", "program": "dft", "energy_above_hull_meV_per_atom": 8, "magnetic_order": "none"}, "notes_on_the_results": {"notes": ["In frozen waves, with the same functional and other k-points, the mode nearest to the one at 37i cm⁻¹ lies at 26, so that frequency is doubtful.", "If it's really a metal, free electrons largely hide the infrared lines.", "An imaginary frequency means that in r²SCAN the crystal would distort along that vibration. Moving the atoms along the vibration at 37i cm⁻¹ would lower the space group to C2/m, or further, depending on how its components are combined.", "No shift counts as a value, since the structure is unstable as calculated.", "A separate calculation of its harmonic spectrum, by frozen waves, found no imaginary mode at its own wavevectors.", "The remaining notes are on the crystal's structure and ground state.", "Learned potentials relaxed some other structures of this formula and put them higher, and DFT didn't calculate them, so one may still be lower."]}, "run_times": {"this_property": ["r²SCAN relaxation in a fixed cell, 7 runs (5 atoms, 864 k-points): from 15 s (1 step) to 21 s (3 steps) on 4 vCPUs (AMD EPYC), summing to 2.1 min.", "r²SCAN DFPT Γ-point phonons with their ground state, 3 runs (5 atoms, 864 k-points): 1.7 to 2.6 min each on 16 vCPUs (AMD EPYC), summing to 6.7 min.", "Together these used 1.9 vCPU-hours."]}}